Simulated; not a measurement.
{"material": "amorphous HfO₂ on GaP", "family": "amorphous insulators on silicon, germanium and other cubic channels", "design": {"channel": "GaP", "host": "Hf", "guest": null, "share": 0.5, "nitrogen": 0}, "what": "one periodic stack of amorphous HfO₂ and GaP(001), with two interfaces", "formula": "Ga48Hf38O88P40", "method": "A stack is periodic, with two abrupt interfaces on GaP(001), and has no native oxide, interlayer, hydrogen or fixed charge. Both of the channel's faces end in Ga. The insulator has just enough extra anions to take the electrons of the faces' cut bonds. The insulator was melted and quenched between the faces by the learned potential PET-MAD, with every mass set to 25 u, under restraints that keep the channel whole, its back bonds free of anions, the anions apart and the film unpolarised. Then r²SCAN relaxed it for up to about eight steps at one k-point, with the channel's inner planes held, and lined up the two sides by the potentials at their atoms. The insulator's edges are medians over 6 cells of the glass alone, which PET-MAD quenched and r²SCAN relaxed. They are from PBE0 with 1/ε∞ of exact exchange, in one snapshot of PET-MAD's zero-point and 300 K vibrations. The channel's edges are HSE06's at r²SCAN's lattice, with the valence edge raised as spin–orbit coupling raises r²SCAN's. The code is our DFT code, but for the channel's lattice and spin–orbit shift and the glass's ε∞, which are VASP's.", "check_against_measurements": {"summary": "This method failed its check, against internal photoemission from one group on 12 channels and photoemission from seven groups on silicon. Between channels, a change in the insulator's conduction edge over the channel's valence edge was 0.68 eV off (root mean square), where 0.5 was allowed and predicting no change gives 0.70. A change of insulator was 0.69 eV off for electrons, against 0.64, and 0.87 for holes, against 0.92. Without silica, both were about twice as far off as predicting no change. Against internal photoemission, the conduction edges of insulators other than silica lay 0.5 eV too low on silicon, on average, and 0.5 eV too high on germanium. Barriers for holes were 0.7 eV too high on average, and Al₂O₃'s and HfO₂'s on silicon 0.9 to 2.3 eV too high. Nine of the alloy channels weren't compared, SiGe among them. The channel's gap, which the barrier for electrons subtracts, is unchecked, as are the density, the permittivity and the bonds.", "properties": {}}, "caveats": ["The potential feels no long-range field, and it sets where the ions near the interface end up, and so the interface's dipole. Melting eight pairs again in r²SCAN moved their mean barriers by up to 0.7 eV, and the standard errors leave that out.", "A stack has a gap if r²SCAN gives it over 0.3 eV at its one k-point. The others are averaged in, and the mean is unsound if they are the majority.", "By our own rule, a cell is partly crystallised if its cations' strongest Bragg peak is over half a perfect crystal's. Glassy ones have 0.15 to 0.4 of it, and some lie between.", "The hybrid's gaps of these glasses can miss those of real films by about 2 eV either way. Silica's is 9.9 eV against a measured 8.9 (Afanas'ev and Stesmans, 2000)."], "this_stack": {"electron_barrier_ev": 1.493, "hole_barrier_ev": 2.502, "r2scan_gap_at_one_k_point_ev": 2.259}, "mean_of_all_stacks": {"electron_barrier_ev": 1.672, "hole_barrier_ev": 2.322, "percent_with_a_gap": 100.0}, "partly_crystallised": false, "strongest_bragg_peak_of_the_cations": 0.298, "mean_atom_of_the_channel_faces": {"bonds_to_insulator_anions": 2.0, "bonds_to_insulator_cations": 0.0, "bonds_along_the_face": 0.0, "share_with_under_four_bonds": 0.062}, "largest_force_left_ev_angstrom": 0.091, "quench_ps": 13.8, "structure_from_learned_potential": {"lattice_angstrom": [[10.9, 0.0, 0.0], [0.0, 10.9, 0.0], [0.0, 0.0, 29.766]], "sites_fractional": [["Ga", 0.0195, 0.0028, 0.4558], ["Ga", 0.2153, 0.2476, 0.4594], ["Ga", 0.0095, 0.5187, 0.4476], ["Ga", 0.2326, 0.7377, 0.4621], ["Ga", 0.4543, 0.953, 0.4666], ["Ga", 0.788, 0.2988, 0.4594], ["Ga", 0.5198, 0.5047, 0.4624], ["Ga", 0.7341, 0.7311, 0.463], ["P", 0.1231, 0.3764, 0.4075], ["P", 0.3731, 0.1255, 0.4217], ["P", 0.1321, 0.8708, 0.4097], ["P", 0.3774, 0.6218, 0.4178], ["P", 0.6286, 0.375, 0.413], ["P", 0.8731, 0.1271, 0.4179], ["P", 0.6117, 0.8647, 0.4165], ["P", 0.8741, 0.6427, 0.4102], ["Ga", 0.9944, 0.2446, 0.3659], ["Ga", 0.256, 0.0035, 0.3679], ["Ga", 0.0032, 0.7567, 0.3642], ["Ga", 0.2565, 0.5025, 0.3667], ["Ga", 0.4997, 0.2452, 0.3695], ["Ga", 0.7435, 0.9977, 0.3704], ["Ga", 0.4969, 0.7451, 0.367], ["Ga", 0.7513, 0.5042, 0.3666], ["P", 0.125, 0.125, 0.3204], ["P", 0.375, 0.375, 0.3204], ["P", 0.125, 0.625, 0.3204], ["P", 0.375, 0.875, 0.3204], ["P", 0.625, 0.125, 0.3204], ["P", 0.875, 0.375, 0.3204], ["P", 0.625, 0.625, 0.3204], ["P", 0.875, 0.875, 0.3204], ["Ga", 0.0, 0.0, 0.2746], ["Ga", 0.25, 0.25, 0.2746], ["Ga", 0.0, 0.5, 0.2746], ["Ga", 0.25, 0.75, 0.2746], ["Ga", 0.5, 0.0, 0.2746], ["Ga", 0.75, 0.25, 0.2746], ["Ga", 0.5, 0.5, 0.2746], ["Ga", 0.75, 0.75, 0.2746], ["P", 0.125, 0.375, 0.2289], ["P", 0.375, 0.125, 0.2289], ["P", 0.125, 0.875, 0.2289], ["P", 0.375, 0.625, 0.2289], ["P", 0.625, 0.375, 0.2289], ["P", 0.875, 0.125, 0.2289], ["P", 0.625, 0.875, 0.2289], ["P", 0.875, 0.625, 0.2289], ["Ga", 0.0, 0.25, 0.1831], ["Ga", 0.25, 0.0, 0.1831], ["Ga", 0.0, 0.75, 0.1831], ["Ga", 0.25, 0.5, 0.1831], ["Ga", 0.5, 0.25, 0.1831], ["Ga", 0.75, 0.0, 0.1831], ["Ga", 0.5, 0.75, 0.1831], ["Ga", 0.75, 0.5, 0.1831], ["P", 0.125, 0.125, 0.1373], ["P", 0.375, 0.375, 0.1373], ["P", 0.125, 0.625, 0.1373], ["P", 0.375, 0.875, 0.1373], ["P", 0.625, 0.125, 0.1373], ["P", 0.875, 0.375, 0.1373], ["P", 0.625, 0.625, 0.1373], ["P", 0.875, 0.875, 0.1373], ["Ga", 0.0015, 0.998, 0.0915], ["Ga", 0.2539, 0.2487, 0.0885], ["Ga", 0.9979, 0.497, 0.0891], ["Ga", 0.2496, 0.7482, 0.0918], ["Ga", 0.5042, 0.9996, 0.091], ["Ga", 0.7515, 0.2494, 0.0902], ["Ga", 0.4964, 0.4971, 0.0912], ["Ga", 0.7521, 0.7487, 0.0905], ["P", 0.125, 0.3764, 0.0378], ["P", 0.3814, 0.1204, 0.0435], ["P", 0.1341, 0.8806, 0.0478], ["P", 0.3621, 0.6116, 0.0448], ["P", 0.6256, 0.3794, 0.0447], ["P", 0.8701, 0.1115, 0.0426], ["P", 0.6297, 0.8745, 0.0445], ["P", 0.875, 0.6236, 0.0428], ["Ga", 0.0068, 0.2268, 0.0016], ["Ga", 0.2718, 0.981, 0.9934], ["Ga", 0.0187, 0.7484, 0.0033], ["Ga", 0.2312, 0.5169, 0.9863], ["Ga", 0.5376, 0.2203, 0.0019], ["Ga", 0.7657, 0.9727, 0.9894], ["Ga", 0.4789, 0.7576, 0.0085], ["Ga", 0.7126, 0.5399, 0.9982], ["O", 0.0551, 0.7396, 0.8814], ["O", 0.8953, 0.4261, 0.4807], ["Hf", 0.2917, 0.919, 0.8029], ["O", 0.3609, 0.6834, 0.6319], ["Hf", 0.6092, 0.9981, 0.7538], ["O", 0.2813, 0.9202, 0.6396], ["O", 0.4683, 0.8904, 0.7891], ["Hf", 0.9623, 0.7863, 0.5473], ["O", 0.7983, 0.3566, 0.7628], ["O", 0.4542, 0.4649, 0.5163], ["O", 0.1042, 0.5528, 0.7529], ["O", 0.8774, 0.8444, 0.6874], ["O", 0.2325, 0.3304, 0.7837], ["Hf", 0.3416, 0.2488, 0.9106], ["O", 0.0582, 0.5048, 0.6194], ["Hf", 0.2171, 0.7894, 0.9171], ["O", 0.9667, 0.2105, 0.806], ["O", 0.2546, 0.099, 0.7931], ["O", 0.2426, 0.9047, 0.7319], ["Hf", 0.6006, 0.071, 0.9097], ["O", 0.8889, 0.183, 0.6342], ["Hf", 0.3542, 0.5225, 0.8719], ["O", 0.7501, 0.4361, 0.9525], ["O", 0.2445, 0.1958, 0.7029], ["O", 0.5455, 0.8981, 0.9072], ["O", 0.4872, 0.1263, 0.7543], ["O", 0.7261, 0.3139, 0.5196], ["Hf", 0.6051, 0.8371, 0.5564], ["O", 0.6801, 0.864, 0.6214], ["O", 0.3169, 0.8647, 0.4961], ["O", 0.7636, 0.7708, 0.5241], ["O", 0.769, 0.972, 0.9246], ["O", 0.7902, 0.3884, 0.6024], ["O", 0.9263, 0.1172, 0.5401], ["Hf", 0.2117, 0.579, 0.6451], ["O", 0.4006, 0.3513, 0.856], ["O", 0.2366, 0.7474, 0.8023], ["O", 0.4541, 0.1281, 0.8658], ["O", 0.6633, 0.8116, 0.7513], ["O", 0.4185, 0.5614, 0.8081], ["Hf", 0.6955, 0.7961, 0.6851], ["O", 0.4301, 0.3731, 0.7487], ["Hf", 0.5179, 0.7053, 0.7806], ["Hf", 0.7618, 0.6226, 0.8353], ["O", 0.123, 0.1178, 0.483], ["O", 0.8372, 0.8096, 0.8339], ["O", 0.5216, 0.2634, 0.9389], ["Hf", 0.6654, 0.4702, 0.6444], ["O", 0.6688, 0.5779, 0.4849], ["Hf", 0.938, 0.4642, 0.7405], ["O", 0.1237, 0.6012, 0.4878], ["Hf", 0.6164, 0.4023, 0.7578], ["O", 0.9771, 0.988, 0.8667], ["Hf", 0.884, 0.8358, 0.9023], ["Hf", 0.8025, 0.2139, 0.5707], ["O", 0.2582, 0.5211, 0.5784], ["Hf", 0.0774, 0.6665, 0.8162], ["O", 0.2003, 0.207, 0.8732], ["Hf", 0.1194, 0.0722, 0.9046], ["O", 0.1322, 0.2383, 0.6183], ["O", 0.1422, 0.6586, 0.9672], ["Hf", 0.9728, 0.3483, 0.641], ["O", 0.3722, 0.692, 0.9011], ["Hf", 0.407, 0.3195, 0.6818], ["O", 0.1945, 0.5327, 0.8374], ["Hf", 0.291, 0.8741, 0.5706], ["O", 0.5728, 0.9561, 0.5095], ["Hf", 0.3439, 0.8, 0.6873], ["Hf", 0.0979, 0.4845, 0.5477], ["Hf", 0.5667, 0.72, 0.9086], ["O", 0.0259, 0.3202, 0.7121], ["Hf", 0.917, 0.963, 0.8043], ["O", 0.8592, 0.4724, 0.6805], ["O", 0.5437, 0.5245, 0.8942], ["O", 0.9116, 0.5775, 0.7987], ["O", 0.0491, 0.0085, 0.6645], ["O", 0.1798, 0.3291, 0.5163], ["O", 0.5099, 0.8898, 0.6884], ["O", 0.1421, 0.768, 0.5675], ["O", 0.0212, 0.1743, 0.946], ["O", 0.6281, 0.0904, 0.9773], ["O", 0.4689, 0.9423, 0.5889], ["Hf", 0.1172, 0.1993, 0.7595], ["O", 0.6992, 0.0182, 0.6913], ["O", 0.4613, 0.7263, 0.5509], ["O", 0.4198, 0.1572, 0.6461], ["O", 0.0093, 0.8124, 0.7751], ["O", 0.9818, 0.8788, 0.4938], ["O", 0.6579, 0.5729, 0.7767], ["O", 0.9002, 0.8328, 0.971], ["O", 0.9113, 0.9029, 0.5927], ["O", 0.3922, 0.6616, 0.731], ["O", 0.5967, 0.7168, 0.8412], ["O", 0.717, 0.2034, 0.8819], ["Hf", 0.0624, 0.8693, 0.7132], ["O", 0.2375, 0.9264, 0.8692], ["Hf", 0.5516, 0.027, 0.6385], ["O", 0.7681, 0.4319, 0.8521], ["Hf", 0.4451, 0.5518, 0.573], ["O", 0.6039, 0.3462, 0.6921], ["O", 0.2763, 0.4571, 0.6889], ["O", 0.6015, 0.2831, 0.806], ["O", 0.0244, 0.0302, 0.7527], ["O", 0.7632, 0.6884, 0.9016], ["Hf", 0.3994, 0.2216, 0.805], ["Hf", 0.6529, 0.3809, 0.9037], ["Hf", 0.2133, 0.0938, 0.6478], ["O", 0.5959, 0.66, 0.9746], ["O", 0.2942, 0.4333, 0.9347], ["O", 0.1539, 0.7252, 0.6808], ["O", 0.1348, 0.9248, 0.9495], ["O", 0.4782, 0.4311, 0.6286], ["O", 0.6534, 0.625, 0.6771], ["O", 0.9831, 0.3373, 0.5657], ["Hf", 0.8619, 0.9984, 0.6438], ["O", 0.3583, 0.8414, 0.9734], ["O", 0.9305, 0.5921, 0.5475], ["Hf", 0.7726, 0.4987, 0.5362], ["O", 0.2096, 0.0434, 0.5724], ["Hf", 0.2817, 0.5034, 0.7644], ["Hf", 0.0952, 0.181, 0.5492], ["Hf", 0.7926, 0.2504, 0.8208], ["O", 0.6888, 0.097, 0.6007], ["O", 0.7526, 0.0582, 0.7939], ["O", 0.6409, 0.5596, 0.5813], ["O", 0.2798, 0.1086, 0.9486]]}, "structure_after_r2scan": {"lattice_angstrom": [[10.9, 0.0, 0.0], [0.0, 10.9, 0.0], [0.0, 0.0, 29.766]], "sites_fractional": [["Ga", 0.0214, 0.0092, 0.4563], ["Ga", 0.2181, 0.2538, 0.4589], ["Ga", 0.0107, 0.5242, 0.4476], ["Ga", 0.2338, 0.743, 0.4619], ["Ga", 0.4564, 0.9575, 0.466], ["Ga", 0.7905, 0.3057, 0.4595], ["Ga", 0.5235, 0.5111, 0.4625], ["Ga", 0.7365, 0.7374, 0.4635], ["P", 0.1235, 0.3807, 0.4071], ["P", 0.3745, 0.1293, 0.4213], ["P", 0.1322, 0.875, 0.4097], ["P", 0.3783, 0.625, 0.4178], ["P", 0.6296, 0.3787, 0.4132], ["P", 0.8738, 0.1316, 0.4183], ["P", 0.6122, 0.8673, 0.4164], ["P", 0.8745, 0.6471, 0.4101], ["Ga", 0.9958, 0.2465, 0.366], ["Ga", 0.2575, 0.0058, 0.3678], ["Ga", 0.005, 0.7587, 0.3641], ["Ga", 0.258, 0.5046, 0.3665], ["Ga", 0.5016, 0.2473, 0.3694], ["Ga", 0.7451, 0.9998, 0.3706], ["Ga", 0.498, 0.7465, 0.367], ["Ga", 0.7524, 0.506, 0.3668], ["P", 0.125, 0.125, 0.3204], ["P", 0.375, 0.375, 0.3204], ["P", 0.125, 0.625, 0.3204], ["P", 0.375, 0.875, 0.3204], ["P", 0.625, 0.125, 0.3204], ["P", 0.875, 0.375, 0.3204], ["P", 0.625, 0.625, 0.3204], ["P", 0.875, 0.875, 0.3204], ["Ga", 0.0, 0.0, 0.2746], ["Ga", 0.25, 0.25, 0.2746], ["Ga", 0.0, 0.5, 0.2746], ["Ga", 0.25, 0.75, 0.2746], ["Ga", 0.5, 0.0, 0.2746], ["Ga", 0.75, 0.25, 0.2746], ["Ga", 0.5, 0.5, 0.2746], ["Ga", 0.75, 0.75, 0.2746], ["P", 0.125, 0.375, 0.2289], ["P", 0.375, 0.125, 0.2289], ["P", 0.125, 0.875, 0.2289], ["P", 0.375, 0.625, 0.2289], ["P", 0.625, 0.375, 0.2289], ["P", 0.875, 0.125, 0.2289], ["P", 0.625, 0.875, 0.2289], ["P", 0.875, 0.625, 0.2289], ["Ga", 0.0, 0.25, 0.1831], ["Ga", 0.25, 0.0, 0.1831], ["Ga", 0.0, 0.75, 0.1831], ["Ga", 0.25, 0.5, 0.1831], ["Ga", 0.5, 0.25, 0.1831], ["Ga", 0.75, 0.0, 0.1831], ["Ga", 0.5, 0.75, 0.1831], ["Ga", 0.75, 0.5, 0.1831], ["P", 0.125, 0.125, 0.1373], ["P", 0.375, 0.375, 0.1373], ["P", 0.125, 0.625, 0.1373], ["P", 0.375, 0.875, 0.1373], ["P", 0.625, 0.125, 0.1373], ["P", 0.875, 0.375, 0.1373], ["P", 0.625, 0.625, 0.1373], ["P", 0.875, 0.875, 0.1373], ["Ga", 0.0023, 0.9964, 0.0912], ["Ga", 0.2521, 0.2494, 0.0886], ["Ga", 0.998, 0.4965, 0.089], ["Ga", 0.2491, 0.7485, 0.0918], ["Ga", 0.5026, 0.0016, 0.0911], ["Ga", 0.7494, 0.2516, 0.0903], ["Ga", 0.4961, 0.4978, 0.0913], ["Ga", 0.7534, 0.7487, 0.0906], ["P", 0.1256, 0.3764, 0.037], ["P", 0.3785, 0.1219, 0.0432], ["P", 0.1351, 0.8798, 0.0467], ["P", 0.3615, 0.6113, 0.0448], ["P", 0.6252, 0.3828, 0.0443], ["P", 0.8685, 0.1139, 0.0433], ["P", 0.6288, 0.8755, 0.0452], ["P", 0.8749, 0.6232, 0.0427], ["Ga", 0.0036, 0.2288, 0.0012], ["Ga", 0.2741, 0.9802, 0.9917], ["Ga", 0.0252, 0.7402, 0.0027], ["Ga", 0.2343, 0.5168, 0.9852], ["Ga", 0.5291, 0.229, 0.0016], ["Ga", 0.7486, 0.9915, 0.9915], ["Ga", 0.4786, 0.7582, 0.0093], ["Ga", 0.7113, 0.5437, 0.9971], ["O", 0.0515, 0.7409, 0.8784], ["O", 0.8973, 0.4316, 0.4806], ["Hf", 0.2862, 0.9243, 0.8017], ["O", 0.3606, 0.6937, 0.6318], ["Hf", 0.6088, 0.0106, 0.7527], ["O", 0.2822, 0.9287, 0.6386], ["O", 0.4642, 0.903, 0.7889], ["Hf", 0.9634, 0.7941, 0.5477], ["O", 0.7658, 0.3705, 0.7599], ["O", 0.4581, 0.4746, 0.5168], ["O", 0.0982, 0.5524, 0.7524], ["O", 0.8764, 0.8589, 0.6888], ["O", 0.2256, 0.3351, 0.7831], ["Hf", 0.3342, 0.2517, 0.9091], ["O", 0.0571, 0.5139, 0.6184], ["Hf", 0.2092, 0.7879, 0.9142], ["O", 0.9598, 0.2878, 0.7908], ["O", 0.2519, 0.1043, 0.7914], ["O", 0.2405, 0.9138, 0.731], ["Hf", 0.5949, 0.0801, 0.9083], ["O", 0.8935, 0.1908, 0.6318], ["Hf", 0.3571, 0.5259, 0.8696], ["O", 0.7477, 0.4385, 0.9515], ["O", 0.2449, 0.2014, 0.7015], ["O", 0.5498, 0.9059, 0.9049], ["O", 0.4866, 0.1363, 0.7533], ["O", 0.7259, 0.3218, 0.5189], ["Hf", 0.6076, 0.8469, 0.5564], ["O", 0.682, 0.875, 0.6217], ["O", 0.3188, 0.8703, 0.4953], ["O", 0.766, 0.7805, 0.5241], ["O", 0.7696, 0.9768, 0.9286], ["O", 0.7893, 0.3958, 0.6011], ["O", 0.9281, 0.125, 0.538], ["Hf", 0.209, 0.5908, 0.6436], ["O", 0.3898, 0.3532, 0.8547], ["O", 0.2405, 0.7489, 0.7994], ["O", 0.448, 0.1327, 0.8659], ["O", 0.6596, 0.8252, 0.7513], ["O", 0.4303, 0.5527, 0.8039], ["Hf", 0.6955, 0.807, 0.685], ["O", 0.4154, 0.3723, 0.747], ["Hf", 0.5144, 0.7192, 0.7808], ["Hf", 0.757, 0.6277, 0.8346], ["O", 0.1268, 0.1239, 0.4821], ["O", 0.8308, 0.8076, 0.8321], ["O", 0.5153, 0.2705, 0.9382], ["Hf", 0.6713, 0.4781, 0.646], ["O", 0.6714, 0.5848, 0.485], ["Hf", 0.9357, 0.4419, 0.7463], ["O", 0.1262, 0.6061, 0.4873], ["Hf", 0.591, 0.427, 0.7611], ["O", 0.9687, 0.995, 0.8643], ["Hf", 0.8758, 0.8379, 0.9032], ["Hf", 0.8056, 0.2217, 0.5692], ["O", 0.26, 0.5306, 0.5781], ["Hf", 0.0754, 0.6666, 0.8133], ["O", 0.1897, 0.2084, 0.8732], ["Hf", 0.1148, 0.0709, 0.9044], ["O", 0.1366, 0.2465, 0.6156], ["O", 0.1468, 0.6566, 0.9659], ["Hf", 0.9712, 0.3589, 0.6409], ["O", 0.3674, 0.6974, 0.8986], ["Hf", 0.4071, 0.3313, 0.679], ["O", 0.2005, 0.5395, 0.834], ["Hf", 0.2937, 0.8815, 0.5699], ["O", 0.5751, 0.963, 0.5088], ["Hf", 0.3443, 0.8097, 0.6867], ["Hf", 0.1002, 0.4916, 0.5471], ["Hf", 0.5597, 0.727, 0.9089], ["O", 0.0331, 0.3232, 0.7062], ["Hf", 0.9078, 0.9562, 0.8036], ["O", 0.854, 0.4622, 0.6825], ["O", 0.5409, 0.5284, 0.8936], ["O", 0.9102, 0.5761, 0.8007], ["O", 0.0503, 0.0216, 0.6662], ["O", 0.1818, 0.3368, 0.5152], ["O", 0.5097, 0.9004, 0.6874], ["O", 0.1443, 0.7746, 0.5675], ["O", 0.0156, 0.1706, 0.9464], ["O", 0.6171, 0.0984, 0.9767], ["O", 0.4707, 0.9537, 0.5879], ["Hf", 0.1188, 0.2072, 0.7545], ["O", 0.6977, 0.0316, 0.691], ["O", 0.4642, 0.7365, 0.5511], ["O", 0.4209, 0.1675, 0.6449], ["O", 0.011, 0.8156, 0.774], ["O", 0.986, 0.8844, 0.4943], ["O", 0.6589, 0.5935, 0.7756], ["O", 0.9171, 0.8133, 0.9654], ["O", 0.9153, 0.9108, 0.5937], ["O", 0.3948, 0.6711, 0.7298], ["O", 0.5868, 0.7218, 0.8418], ["O", 0.7114, 0.2079, 0.8792], ["Hf", 0.0618, 0.879, 0.7124], ["O", 0.2286, 0.9296, 0.8673], ["Hf", 0.552, 0.0377, 0.6376], ["O", 0.7593, 0.4373, 0.8511], ["Hf", 0.4488, 0.561, 0.5732], ["O", 0.5928, 0.3689, 0.6946], ["O", 0.2749, 0.4687, 0.687], ["O", 0.5888, 0.2972, 0.8072], ["O", 0.0188, 0.0417, 0.7575], ["O", 0.7543, 0.6942, 0.9011], ["Hf", 0.3914, 0.2276, 0.8029], ["Hf", 0.6482, 0.3841, 0.9034], ["Hf", 0.2141, 0.1027, 0.6456], ["O", 0.5937, 0.6626, 0.9744], ["O", 0.2933, 0.4374, 0.9325], ["O", 0.1519, 0.7363, 0.6803], ["O", 0.1406, 0.9248, 0.9491], ["O", 0.4808, 0.4395, 0.6272], ["O", 0.6606, 0.6365, 0.676], ["O", 0.9836, 0.345, 0.5643], ["Hf", 0.8603, 0.0097, 0.6433], ["O", 0.366, 0.843, 0.973], ["O", 0.9318, 0.6, 0.5467], ["Hf", 0.774, 0.5057, 0.5368], ["O", 0.2111, 0.05, 0.571], ["Hf", 0.2768, 0.5081, 0.7626], ["Hf", 0.0967, 0.1893, 0.548], ["Hf", 0.7787, 0.2664, 0.8163], ["O", 0.6931, 0.1045, 0.6006], ["O", 0.7544, 0.0721, 0.7925], ["O", 0.6446, 0.5705, 0.5822], ["O", 0.2777, 0.1122, 0.9481]]}, "definitions": "The barrier for holes is the channel's valence edge less the insulator's, and that for electrons is the insulator's conduction edge less the channel's. By our own rule, the glass's valence edge passes over one filled level for every 20 anions, which in oxides usually puts it 0.2 to 0.7 eV under the highest, and with nitrogen can put it further. Its conduction edge passes over up to as many empty levels that are spread over fewer than ten atoms.", "run_times": ["r²SCAN and HSE06 on the channel's crystal in our DFT code (8 atoms): 15 s on 16 vCPUs (AMD EPYC).", "melt, quench and vibrations of the glass with PET-MAD, 6 runs (99 atoms): 858 to 1,550 s each on 4 vCPUs (AMD EPYC, Intel Xeon).", "r²SCAN relaxation of the glass in our DFT code, 6 runs (99 atoms): 121 to 575 s each on 16 vCPUs (AMD EPYC, Intel Xeon).", "levels of the glass in our DFT code, once with HSE06 and twice with dielectric-dependent PBE0, 6 runs (99 atoms): 457 to 883 s each on 16 vCPUs (AMD EPYC, Intel Xeon).", "melt and quench of the insulator on the channel with PET-MAD, 10 runs (214 atoms): 559 to 2,230 s each on 16 vCPUs (AMD EPYC, Intel Xeon).", "r²SCAN relaxation of the stack in our DFT code, 10 runs (214 atoms): 321 to 572 s each on 16 vCPUs (AMD EPYC, Intel Xeon)."]}